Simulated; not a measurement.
{"formula": "Ni5Zn2GaB2", "space_group": "P4/mbm", "property": "optical response and colour of a metal", "method": {"name": "r²SCAN", "program": "dft", "known_error": "In our tests on 21 metals, its reflectance near 633 nm missed the measured one by 4 percentage points in the median, but by 19 to 28 in copper, TiN and AuAl₂, and in an earlier test by 38 in VN."}, "notes": ["The spectrum is that of independent particles, without local fields or spin–orbit coupling. The free electrons' damping isn't calculated, but taken as 0.1 eV. The transitions between bands are smeared by 0.1 eV, and their lifetimes, which would smooth peaks and dips, are left out.", "A reflectance is a flat surface's at normal incidence, and the colour is that of its mirror reflection in daylight. They and ε are means over polarisations. The film is free-standing and has that mean ε, and the sunlight is AM1.5G. The sphere is far smaller than the wavelength, and a value for a range is a mean over photon energy. The dip is the lowest clear local minimum from 390 to 750 nm, and its place is only rough.", "The lowest plasmon is taken as the first energy at which ε₁ rises through zero with an ε₂ under 2, or under 5 if that zero is sharp. The strongest peak of energy loss can lie far higher. Over 8 eV ε₁ often grazes zero, so the plasmon can be many eV wide, and another zero could have counted. Its energy hasn't been tested against measurement."], "values": {"unscreened_plasma_energy_of_free_electrons_eV": 3.91, "least_unscreened_plasma_energy_over_polarisations_eV": 3.15, "polarisation_of_plasmon_and_onset": "along c", "lowest_plasmon_eV": 15.55, "interband_onset_eV": null, "reflectance_percent": {"450 nm": 43, "550 nm": 55, "633 nm": 57, "650 nm": 57}, "permittivity_at_633_nm": {"ε1": -5.5, "ε2": 14}, "dip_in_reflectance": {"wavelength_nm": 400, "reflectance_percent": 33}, "interband_ε2": {"0.5 eV": 81, "0.75 eV": 58, "1 eV": 52, "1.25 eV": 29, "1.5 eV": 19, "2 eV": 13, "3 eV": 7.3, "5 eV": 8.1}, "plasmonic_quality_−ε1/ε2_at_633_nm": 0.4, "colour_CIELAB": {"L*": 78, "a*": -3, "b*": 11, "C*": 11}, "sunlight_absorbed_by_an_opaque_piece_percent": 39, "daylight_through_a_10_nm_film_percent": 33, "width_of_hyperbolic_range_eV": 0.0, "absorption_of_a_small_sphere_in_water_um2_per_um3": {"400 to 700 nm": 24, "700 to 1350 nm": 5.3}, "mean_interband_ε2_from_800_to_2500_nm": 45}, "structure": {"cell": {"a": 8.628, "c": 2.8}, "sites": [["Ni", "2c", 0, 0.5, 0.5], ["Ni", "8j", 0.0679, 0.2209, 0.5], ["Zn", "4g", 0.1781, 0.6781, 0], ["Ga", "2a", 0, 0, 0], ["B", "4g", 0.3766, 0.8766, 0]], "relaxed_in": "r²SCAN", "starting_structure": "a calculated one from the Alexandria database"}, "ground_state": {"method": "r²SCAN", "program": "dft", "energy_above_hull_meV_per_atom": 50, "magnetic_order": "none"}, "notes_on_the_results": {"notes": ["The free electrons' plasma energy is 3.91 eV (3.1 across c and 5.1 along c). The plasmon is given for light polarised along c, where the crystal conducts best. That polarisation's ε₁ first rises through zero at 2.92 eV, but with an ε₂ of 5.9 that is too damped to count as a plasmon. The lowest zero that is sharp, or has little loss, is the plasmon at 15.55 eV.", "Up to 8 eV, the mean ε₂ of the transitions between bands has a local peak of 10 at 4.5 eV. For light polarised along c, the ε₂ of the transitions between bands is already over 1 at 0.3 eV, the lowest energy that is looked at, so no onset is given. A clear window, in which it stays under 1 just above the plasmon, is looked for only where the plasmon lies under 5 eV.", "At 633 nm, by axis, ε is −2.0 + 13i across c and −13 + 15i along c. Depending on the polarisation, it reflects 50% across c and 69% along c, a contrast of 19 points.", "Between 0.5 and 5 eV, a small sphere of it in water absorbs with its most prominent peak at 2.83 eV, where its cross-section for each volume is 35 μm² per μm³ and ε is −1.3 + 6.0i for the polarisation that absorbs most. By 5 eV that cross-section has risen further, to 49. The sphere's plasmon needs ε₁ near −3.5 and a small ε₂.", "From 6.21 eV to 6.71 eV, ε₁ is negative for one polarisation and positive for another, and that is the widest of several such stretches. But to count as hyperbolic it has to be larger in size than ε₂ in both, and no such range is 0.05 eV wide. Within that stretch it comes nearest at 6.56 eV, where ε is −1.0 + 8.5i across c and 1.1 + 9.0i along c."]}, "run_times": {"this_property": ["r²SCAN single point with independent-particle optics (20 atoms, 288 k-points, 144-point k-mesh for the optics, 256 bands, k·p interpolation between the k-points): 4.4 min on 4 vCPUs (Intel Xeon)."]}}